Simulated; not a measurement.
{"series": "Cu adatoms on bare faces of compounds and semiconductors", "what_changes": "the substrate", "about": "These values are gathered from the members' own records, and the series may have further members that aren't given here. A pair of members is compared in the methods that have both. The methods disagree on it if two put it in opposite orders, each by more than any stated margin, and it's otherwise too close to tell if one is within that margin. Signs are counted likewise. A percentage is null where the mean size is within the margin. Agreement between methods doesn't show that they're right.", "quantities": [{"quantity": "barrier for hopping, in the easiest direction, in eV", "methods_and_checks": ["Plane-wave PAW in the DFT code. Sites and paths were searched on a learned potential that was corrected to each member's first method, and were converged in every semilocal one, while any hybrid's values are single points. A barrier for hopping is the highest saddle on the lowest route that was found from the adatom's lowest site to a copy of it, less that site's energy. On flat faces, mostly of metals, r²SCAN+rVV10's barriers have a median error of 26% against 87 measurements, which misses our mark of 20%. Only 9 of them weren't on metals."], "members": [{"member": "bare AlN(10-10)", "r²SCAN+rVV10": 0.566, "rev-vdW-DF2": 0.53, "PBEsol": 0.479, "HSE06": 0.577}, {"member": "bare CoSi₂(111), ending in a Si–Co–Si trilayer", "r²SCAN+rVV10": 1.174, "rev-vdW-DF2": 0.914, "RPBE": 0.908}, {"member": "bare GaAs(110)", "note": "Its own record lists a doubt, and the adatom is only metastable on the surface.", "r²SCAN+rVV10": 0.125, "rev-vdW-DF2": 0.085, "PBEsol": 0.078, "HSE06": 0.109}, {"member": "bare GaN(10-10)", "note": "Its own record lists a doubt.", "r²SCAN+rVV10": 0.708, "rev-vdW-DF2": 0.52, "PBEsol": 0.607, "HSE06": 0.753}, {"member": "bare MgO(100)", "r²SCAN+rVV10": 0.578, "rev-vdW-DF2": 0.474, "PBEsol": 0.528, "HSE06": 0.48}, {"member": "bare NiAl(110)", "r²SCAN+rVV10": 0.418, "rev-vdW-DF2": 0.361, "RPBE": 0.321}, {"member": "bare NiSi(010), in the setting Pnma, whose b is the shortest axis", "note": "Its own record lists a doubt, and the adatom is only metastable on the surface. A rearranged structure has an adsorption energy of -4.43 eV in r²SCAN+rVV10.", "r²SCAN+rVV10": 0.584, "rev-vdW-DF2": 0.481, "RPBE": 0.391}, {"member": "bare RuAl(110)", "note": "Its own record lists a doubt.", "rev-vdW-DF2": 0.353, "r²SCAN+rVV10": 0.373, "RPBE": 0.321}, {"member": "bare RuO₂(110)", "rev-vdW-DF2": 0.285, "r²SCAN+rVV10": 0.221, "RPBE": 0.217}, {"member": "bare TaC(100)", "r²SCAN+rVV10": 0.214, "rev-vdW-DF2": 0.159, "RPBE": 0.111}, {"member": "bare TiC(100)", "r²SCAN+rVV10": 0.197, "rev-vdW-DF2": 0.224, "RPBE": 0.238}, {"member": "bare TiN(100)", "note": "Its own record lists a doubt.", "r²SCAN+rVV10": 0.046, "rev-vdW-DF2": 0.012, "RPBE": 0.039}, {"member": "bare TiN(111), ending in Ti", "note": "Its own record lists a doubt.", "rev-vdW-DF2": 0.118, "r²SCAN+rVV10": 0.109, "RPBE": 0.097}, {"member": "bare WC(0001), ending in W", "r²SCAN+rVV10": 0.213, "rev-vdW-DF2": 0.195, "RPBE": 0.17}, {"member": "bare ZrN(100)", "note": "Its own record lists a doubt.", "r²SCAN+rVV10": 0.032, "rev-vdW-DF2": 0.07, "RPBE": 0.029}, {"member": "bare anatase TiO₂(101)", "note": "Its own record lists a doubt.", "r²SCAN+rVV10": 1.145, "rev-vdW-DF2": 1.021, "PBEsol": 1.118, "HSE06": 1.005}, {"member": "bare cubic TaN(100), distorted", "note": "Its own record lists a doubt.", "rev-vdW-DF2": 0.086, "r²SCAN+rVV10": 0.05, "RPBE": 0.071}, {"member": "bare monoclinic HfO₂(-111)", "note": "Its own record lists a doubt.", "r²SCAN+rVV10": 0.652, "rev-vdW-DF2": 0.508, "PBEsol": 0.565, "HSE06": 0.572}, {"member": "bare monoclinic ZrO₂(-111)", "note": "Its own record lists a doubt.", "r²SCAN+rVV10": 0.649, "rev-vdW-DF2": 0.504, "HSE06": 0.558}, {"member": "bare rutile TiO₂(110)", "note": "Its own record lists a doubt.", "r²SCAN+rVV10": 0.481, "rev-vdW-DF2": 0.54, "PBEsol": 0.497, "HSE06": 0.497}, {"member": "bare tetragonal W₂N(001), of the β-Mo₂N type", "note": "Its own record lists a doubt.", "rev-vdW-DF2": 1.038, "r²SCAN+rVV10": 1.09, "RPBE": 0.861}, {"member": "bare wurtzite ZnO(10-10)", "note": "Its own record lists a doubt.", "r²SCAN+rVV10": 0.38, "rev-vdW-DF2": 0.272, "PBEsol": 0.279, "HSE06": 0.419}, {"member": "bare α-Al₂O₃(0001)", "r²SCAN+rVV10": 0.245, "rev-vdW-DF2": 0.202, "PBEsol": 0.229, "HSE06": 0.192}, {"member": "bare α-quartz SiO₂(0001), closed by siloxane bridges", "note": "Its own record lists a doubt.", "r²SCAN+rVV10": 0.092, "rev-vdW-DF2": 0.026, "PBEsol": 0.061}, {"member": "bare β-Mo₂N(001)", "note": "Its own record lists a doubt.", "rev-vdW-DF2": 1.003, "r²SCAN+rVV10": 1.031, "RPBE": 0.836}, {"member": "bare β-Si₃N₄(0001)", "r²SCAN+rVV10": 0.713, "rev-vdW-DF2": 0.552, "PBEsol": 0.723, "HSE06": 0.562}, {"member": "bare θ-TaN(0001), ending in Ta", "note": "Its own record lists a doubt.", "rev-vdW-DF2": 0.174, "r²SCAN+rVV10": 0.181, "RPBE": 0.148}], "agreement": {"margin": 0.02, "all methods": {"on_each_member's_sign": {"agree": 26, "disagree": 0, "too_close_to_tell": 1}, "on_each_pair's_order": {"agree": 300, "disagree": 17, "too_close_to_tell": 34}}, "rev-vdW-DF2 against r²SCAN+rVV10": {"on_each_member's_sign": {"agree": 26, "disagree": 0, "too_close_to_tell": 1}, "on_each_pair's_order": {"agree": 306, "disagree": 13, "too_close_to_tell": 32}, "mean_difference": -0.0578, "mean_absolute_difference_as_percent_of_the_mean_size": 16.5, "mean_absolute_difference_in_changes_between_members_as_percent_of_their_mean_size": 22.5}, "RPBE against r²SCAN+rVV10": {"on_each_member's_sign": {"agree": 15, "disagree": 0}, "on_each_pair's_order": {"agree": 92, "disagree": 2, "too_close_to_tell": 11}, "mean_difference": -0.0783, "mean_absolute_difference_as_percent_of_the_mean_size": 21.9, "mean_absolute_difference_in_changes_between_members_as_percent_of_their_mean_size": 26.4}, "PBEsol against r²SCAN+rVV10": {"on_each_member's_sign": {"agree": 11, "disagree": 0}, "on_each_pair's_order": {"agree": 51, "disagree": 0, "too_close_to_tell": 4}, "mean_difference": -0.0474, "mean_absolute_difference_as_percent_of_the_mean_size": 10.1, "mean_absolute_difference_in_changes_between_members_as_percent_of_their_mean_size": 14.3}, "HSE06 against r²SCAN+rVV10": {"on_each_member's_sign": {"agree": 11, "disagree": 0}, "on_each_pair's_order": {"agree": 46, "disagree": 0, "too_close_to_tell": 9}, "mean_difference": -0.0471, "mean_absolute_difference_as_percent_of_the_mean_size": 11.9, "mean_absolute_difference_in_changes_between_members_as_percent_of_their_mean_size": 27.5}}}, {"quantity": "barrier for hopping, in any other direction, in eV", "methods_and_checks": ["Plane-wave PAW in the DFT code. Sites and paths were searched on a learned potential that was corrected to each member's first method, and were converged in every semilocal one, while any hybrid's values are single points. A barrier for hopping is the highest saddle on the lowest route that was found from the adatom's lowest site to a copy of it, less that site's energy. On flat faces, mostly of metals, r²SCAN+rVV10's barriers have a median error of 26% against 87 measurements, which misses our mark of 20%. Only 9 of them weren't on metals."], "members": [{"member": "bare AlN(10-10)", "r²SCAN+rVV10": 1.267, "rev-vdW-DF2": 0.994, "PBEsol": 1.137, "HSE06": 1.192}, {"member": "bare GaAs(110)", "note": "Its own record lists a doubt, and the adatom is only metastable on the surface.", "r²SCAN+rVV10": 0.44, "rev-vdW-DF2": 0.379, "HSE06": 0.524}, {"member": "bare GaN(10-10)", "note": "Its own record lists a doubt.", "r²SCAN+rVV10": 1.284, "rev-vdW-DF2": 1.018, "PBEsol": 1.113, "HSE06": 1.102}, {"member": "bare NiSi(010), in the setting Pnma, whose b is the shortest axis", "note": "Its own record lists a doubt, and the adatom is only metastable on the surface. A rearranged structure has an adsorption energy of -4.43 eV in r²SCAN+rVV10.", "r²SCAN+rVV10": 1.357, "rev-vdW-DF2": 1.13, "RPBE": 1.097}, {"member": "bare RuO₂(110)", "rev-vdW-DF2": 0.774, "RPBE": 0.722}, {"member": "bare cubic TaN(100), distorted", "note": "Its own record lists a doubt.", "rev-vdW-DF2": 0.228, "r²SCAN+rVV10": 0.289, "RPBE": 0.221}, {"member": "bare monoclinic HfO₂(-111)", "note": "Its own record lists a doubt.", "r²SCAN+rVV10": 0.764, "rev-vdW-DF2": 0.618, "PBEsol": 0.678, "HSE06": 0.726}, {"member": "bare rutile TiO₂(110)", "note": "Its own record lists a doubt.", "r²SCAN+rVV10": 1.32, "rev-vdW-DF2": 1.201, "PBEsol": 1.35, "HSE06": 1.14}, {"member": "bare tetragonal W₂N(001), of the β-Mo₂N type", "note": "Its own record lists a doubt.", "rev-vdW-DF2": 1.054, "r²SCAN+rVV10": 1.119, "RPBE": 0.874}, {"member": "bare wurtzite ZnO(10-10)", "note": "Its own record lists a doubt.", "r²SCAN+rVV10": 1.007, "rev-vdW-DF2": 0.841, "PBEsol": 0.902, "HSE06": 0.936}, {"member": "bare α-quartz SiO₂(0001), closed by siloxane bridges", "note": "Its own record lists a doubt.", "r²SCAN+rVV10": 0.095, "PBEsol": 0.061}, {"member": "bare β-Mo₂N(001)", "note": "Its own record lists a doubt.", "rev-vdW-DF2": 1.058, "r²SCAN+rVV10": 1.077, "RPBE": 0.921}], "agreement": {"margin": 0.02, "all methods": {"on_each_member's_sign": {"agree": 12, "disagree": 0}, "on_each_pair's_order": {"agree": 46, "disagree": 8}}, "rev-vdW-DF2 against r²SCAN+rVV10": {"on_each_member's_sign": {"agree": 10, "disagree": 0}, "on_each_pair's_order": {"agree": 38, "disagree": 5, "too_close_to_tell": 2}, "mean_difference": -0.14, "mean_absolute_difference_as_percent_of_the_mean_size": 14.1, "mean_absolute_difference_in_changes_between_members_as_percent_of_their_mean_size": 25.4}, "PBEsol against r²SCAN+rVV10": {"on_each_member's_sign": {"agree": 6, "disagree": 0}, "on_each_pair's_order": {"agree": 14, "disagree": 0, "too_close_to_tell": 1}, "mean_difference": -0.0827, "mean_absolute_difference_as_percent_of_the_mean_size": 9.7, "mean_absolute_difference_in_changes_between_members_as_percent_of_their_mean_size": 16.5}, "HSE06 against r²SCAN+rVV10": {"on_each_member's_sign": {"agree": 6, "disagree": 0}, "on_each_pair's_order": {"agree": 13, "disagree": 1, "too_close_to_tell": 1}, "mean_difference": -0.077, "mean_absolute_difference_as_percent_of_the_mean_size": 10.4, "mean_absolute_difference_in_changes_between_members_as_percent_of_their_mean_size": 28.3}, "RPBE against r²SCAN+rVV10": {"on_each_member's_sign": {"agree": 4, "disagree": 0}, "on_each_pair's_order": {"agree": 5, "disagree": 1}, "mean_difference": -0.182, "mean_absolute_difference_as_percent_of_the_mean_size": 19.0, "mean_absolute_difference_in_changes_between_members_as_percent_of_their_mean_size": 20.5}}}, {"quantity": "adsorption energy, in eV", "methods_and_checks": ["Plane-wave PAW in the DFT code. Sites and paths were searched on a learned potential that was corrected to each member's first method, and were converged in every semilocal one, while any hybrid's values are single points. An adsorption energy is from the clean slab and the free atom, and is negative where the atom binds. Against 26 measured adsorption energies of metal atoms, nearly all on metals, r²SCAN+rVV10's median error is 26% (0.53 eV; always guessing the measured median gives 15%), and it binds too strongly in 21. That misses our mark of 10%."], "members": [{"member": "bare AlN(10-10)", "r²SCAN+rVV10": -2.494, "rev-vdW-DF2": -2.14, "PBEsol": -2.392, "HSE06+D3(BJ)": -2.177}, {"member": "bare C54-TiSi₂(001)", "note": "Its own record lists a doubt, and the adatom is only metastable on the surface. A rearranged structure has an adsorption energy of -5.06 eV in r²SCAN+rVV10.", "r²SCAN+rVV10": -4.383, "rev-vdW-DF2": -3.566}, {"member": "bare CoSi₂(111), ending in a Si–Co–Si trilayer", "r²SCAN+rVV10": -4.781, "rev-vdW-DF2": -4.058, "RPBE": -3.645}, {"member": "bare GaAs(110)", "note": "Its own record lists a doubt, and the adatom is only metastable on the surface.", "r²SCAN+rVV10": -2.474, "rev-vdW-DF2": -2.102, "PBEsol": -2.516, "HSE06+D3(BJ)": -2.108}, {"member": "bare GaN(10-10)", "note": "Its own record lists a doubt.", "r²SCAN+rVV10": -2.539, "rev-vdW-DF2": -2.193, "PBEsol": -2.387, "HSE06+D3(BJ)": -2.144}, {"member": "bare Ge(100), with buckled dimers (p(2×2))", "note": "Its own record lists a doubt, and the adatom is only metastable on the surface. A rearranged structure has an adsorption energy of -3.45 eV in r²SCAN+rVV10.", "r²SCAN+rVV10": -2.815, "rev-vdW-DF2": -2.5, "PBEsol": -2.998, "HSE06+D3(BJ)": -2.288}, {"member": "bare InAs(110)", "note": "Its own record lists a doubt, and the adatom is only metastable on the surface. A rearranged structure has an adsorption energy of -2.72 eV in r²SCAN+rVV10.", "r²SCAN+rVV10": -2.499, "rev-vdW-DF2": -2.162, "PBEsol": -2.58, "HSE06+D3(BJ)": -2.102}, {"member": "bare InP(110)", "note": "Its own record lists a doubt, and the adatom is only metastable on the surface. A rearranged structure has an adsorption energy of -2.94 eV in r²SCAN+rVV10.", "r²SCAN+rVV10": -2.617, "rev-vdW-DF2": -2.22, "PBEsol": -2.638, "HSE06+D3(BJ)": -2.173}, {"member": "bare MgO(100)", "r²SCAN+rVV10": -1.364, "rev-vdW-DF2": -1.046, "PBEsol": -1.227, "HSE06+D3(BJ)": -1.1}, {"member": "bare NiAl(110)", "r²SCAN+rVV10": -3.464, "rev-vdW-DF2": -3.049, "RPBE": -2.587}, {"member": "bare NiSi(010), in the setting Pnma, whose b is the shortest axis", "note": "Its own record lists a doubt, and the adatom is only metastable on the surface. A rearranged structure has an adsorption energy of -4.43 eV in r²SCAN+rVV10.", "r²SCAN+rVV10": -4.253, "rev-vdW-DF2": -3.694, "RPBE": -3.202}, {"member": "bare RuAl(110)", "note": "Its own record lists a doubt.", "rev-vdW-DF2": -3.158, "r²SCAN+rVV10": -3.475, "RPBE": -2.677}, {"member": "bare RuO₂(110)", "rev-vdW-DF2": -2.326, "r²SCAN+rVV10": -2.64, "RPBE": -1.765}, {"member": "bare Si(100), with buckled dimers (p(2×2))", "note": "Its own record lists a doubt, and the adatom is only metastable on the surface. A rearranged structure has an adsorption energy of -3.73 eV in r²SCAN+rVV10.", "r²SCAN+rVV10": -3.434, "rev-vdW-DF2": -2.877, "PBEsol": -3.468, "HSE06+D3(BJ)": -2.86}, {"member": "bare TaC(100)", "r²SCAN+rVV10": -2.527, "rev-vdW-DF2": -2.308, "RPBE": -1.754}, {"member": "bare TiC(100)", "r²SCAN+rVV10": -2.616, "rev-vdW-DF2": -2.365, "RPBE": -1.83}, {"member": "bare TiN(100)", "note": "Its own record lists a doubt.", "r²SCAN+rVV10": -1.926, "rev-vdW-DF2": -1.74, "RPBE": -1.302}, {"member": "bare TiN(111), ending in Ti", "note": "Its own record lists a doubt.", "rev-vdW-DF2": -3.582, "r²SCAN+rVV10": -3.817, "RPBE": -3.096}, {"member": "bare WC(0001), ending in W", "r²SCAN+rVV10": -3.822, "rev-vdW-DF2": -3.391, "RPBE": -2.906}, {"member": "bare ZrN(100)", "note": "Its own record lists a doubt.", "r²SCAN+rVV10": -2.476, "rev-vdW-DF2": -2.246, "RPBE": -1.837}, {"member": "bare anatase TiO₂(101)", "note": "Its own record lists a doubt.", "r²SCAN+rVV10": -2.545, "rev-vdW-DF2": -2.12, "PBEsol": -2.548, "HSE06+D3(BJ)": -1.884}, {"member": "bare cubic TaN(100), distorted", "note": "Its own record lists a doubt.", "rev-vdW-DF2": -2.26, "r²SCAN+rVV10": -2.455, "RPBE": -1.767}, {"member": "bare monoclinic HfO₂(-111)", "note": "Its own record lists a doubt.", "r²SCAN+rVV10": -1.669, "rev-vdW-DF2": -1.267, "PBEsol": -1.47, "HSE06+D3(BJ)": -1.291}, {"member": "bare monoclinic ZrO₂(-111)", "note": "Its own record lists a doubt.", "r²SCAN+rVV10": -1.632, "rev-vdW-DF2": -1.244, "PBEsol": -1.498, "HSE06+D3(BJ)": -1.269}, {"member": "bare rutile TiO₂(110)", "note": "Its own record lists a doubt.", "r²SCAN+rVV10": -2.102, "rev-vdW-DF2": -1.829, "PBEsol": -2.141, "HSE06+D3(BJ)": -1.451}, {"member": "bare tetragonal W₂N(001), of the β-Mo₂N type", "note": "Its own record lists a doubt.", "rev-vdW-DF2": -3.522, "r²SCAN+rVV10": -3.898, "RPBE": -2.905}, {"member": "bare wurtzite ZnO(10-10)", "note": "Its own record lists a doubt.", "r²SCAN+rVV10": -2.105, "rev-vdW-DF2": -1.789, "PBEsol": -1.933, "HSE06+D3(BJ)": -1.668}, {"member": "bare α-Al₂O₃(0001)", "r²SCAN+rVV10": -1.406, "rev-vdW-DF2": -1.067, "PBEsol": -1.204, "HSE06+D3(BJ)": -1.068}, {"member": "bare α-quartz SiO₂(0001), closed by siloxane bridges", "note": "Its own record lists a doubt.", "r²SCAN+rVV10": -0.259, "rev-vdW-DF2": -0.133, "PBEsol": -0.104}, {"member": "bare β-Mo₂N(001)", "note": "Its own record lists a doubt.", "rev-vdW-DF2": -3.284, "r²SCAN+rVV10": -3.538, "RPBE": -2.631}, {"member": "bare β-Si₃N₄(0001)", "r²SCAN+rVV10": -3.677, "rev-vdW-DF2": -3.116, "PBEsol": -3.603, "HSE06+D3(BJ)": -3.214}, {"member": "bare θ-TaN(0001), ending in Ta", "note": "Its own record lists a doubt.", "rev-vdW-DF2": -3.752, "r²SCAN+rVV10": -4.173, "RPBE": -3.299}], "agreement": {"margin": 0.02, "all methods": {"on_each_member's_sign": {"agree": 32, "disagree": 0}, "on_each_pair's_order": {"agree": 447, "disagree": 32, "too_close_to_tell": 17}}, "rev-vdW-DF2 against r²SCAN+rVV10": {"on_each_member's_sign": {"agree": 32, "disagree": 0}, "on_each_pair's_order": {"agree": 461, "disagree": 18, "too_close_to_tell": 17}, "mean_difference": 0.368, "mean_absolute_difference_as_percent_of_the_mean_size": 13.1, "mean_absolute_difference_in_changes_between_members_as_percent_of_their_mean_size": 13.8}, "PBEsol against r²SCAN+rVV10": {"on_each_member's_sign": {"agree": 16, "disagree": 0}, "on_each_pair's_order": {"agree": 110, "disagree": 5, "too_close_to_tell": 5}, "mean_difference": 0.0578, "mean_absolute_difference_as_percent_of_the_mean_size": 4.9, "mean_absolute_difference_in_changes_between_members_as_percent_of_their_mean_size": 14.3}, "HSE06+D3(BJ) against r²SCAN+rVV10": {"on_each_member's_sign": {"agree": 15, "disagree": 0}, "on_each_pair's_order": {"agree": 94, "disagree": 5, "too_close_to_tell": 6}, "mean_difference": 0.438, "mean_absolute_difference_as_percent_of_the_mean_size": 18.6, "mean_absolute_difference_in_changes_between_members_as_percent_of_their_mean_size": 17.6}, "RPBE against r²SCAN+rVV10": {"on_each_member's_sign": {"agree": 15, "disagree": 0}, "on_each_pair's_order": {"agree": 92, "disagree": 6, "too_close_to_tell": 7}, "mean_difference": 0.844, "mean_absolute_difference_as_percent_of_the_mean_size": 25.4, "mean_absolute_difference_in_changes_between_members_as_percent_of_their_mean_size": 17.8}}}]}